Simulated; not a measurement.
{"formula": "InGaSe3", "space_group": "C2/m", "property": "orbital make-up of the electronic states", "method": {"name": "r²SCAN+rVV10, with Löwdin's projections of the states", "program": "our DFT code", "known_error": "In our tests on 61 crystals, our DFT code and VASP agreed within 0.05 eV on a centre and 1 point on a share nine times in ten, but another choice of orbitals often changes a share by 10 to 60% of itself, and typically moves a centre by 0.1 eV, or by 0.3 for an early metal's d and 0.7 for a metal's p."}, "notes": ["Our DFT code projects the states on free atoms' orbitals, made orthogonal by Löwdin's method, and our own script averages over energy, so counts and shares are approximate.", "A shell's centre is the mean energy of the middle 80% of its filled states, over all its element's atoms, and its marks are the means around their 10% and 90% points. Its count includes its share of the bonds, so a formally empty shell has one too.", "Energies are from the valence-band top, and states are counted down to −17 eV. A shell may have gaps between its marks, so its centre is a mean and needn't be a level. Weight in a distant band can pull a mark far out, and the centre too.", "The shares of the highest filled and the lowest empty state are means over any states that are degenerate with them. Those within 0.3 eV can differ, since a flatter band nearby can outweigh that state.", "The rest of the states lies in shells that aren't named, such as most elements' outer s, or in no orbital, as between the atoms.", "These states are calculated without spin–orbit coupling, which would split In 5p and Se 4p."], "caution": "The crystal's structure or ground state is in some doubt; see the notes after the results.", "structure": {"cell": {"a": 13.216, "b": 3.848, "c": 10.424, "beta": 94.82}, "sites": [["In", "4i", 0.1564, 0, 0.3845], ["Ga", "4i", 0.4219, 0, 0.1975], ["Se", "4i", 0.1457, 0, 0.9085], ["Se", "4i", 0.3595, 0, 0.424], ["Se", "4i", 0.3936, 0, 0.7819]], "relaxed_in": "r²SCAN+rVV10", "starting_structure": "a calculated one from the Alexandria database"}, "values": {"filled_shells": {"In 5s": {"electrons_per_atom": 1.0, "centre_eV": -6.17, "lower_mark_eV": -11.6, "upper_mark_eV": -3.6}, "In 5p": {"electrons_per_atom": 1.5, "centre_eV": null, "lower_mark_eV": null, "upper_mark_eV": -1.9}, "Ga 4s": {"electrons_per_atom": 1.0, "centre_eV": -7.13, "lower_mark_eV": -13.2, "upper_mark_eV": -4.0}, "Ga 4p": {"electrons_per_atom": 1.7, "centre_eV": null, "lower_mark_eV": null, "upper_mark_eV": -1.5}, "Se 4p": {"electrons_per_atom": 4.4, "centre_eV": -2.59, "lower_mark_eV": -5.7, "upper_mark_eV": -0.6}}, "shares_within_0.3_eV_of_the_valence_band_top_percent": {"Se 4p": 93, "Ga 4p": 3, "In 5p": 1, "the rest": 3}, "shares_within_0.3_eV_of_the_conduction_band_bottom_percent": {"Se 4p": 41, "In 5s": 33, "Ga 4s": 9, "In 5p": 3, "Ga 4p": 1, "the rest": 12}, "shares_of_the_highest_filled_state_percent": {"Se 4p": 95, "Ga 4p": 2, "the rest": 2}, "shares_of_the_lowest_empty_state_percent": {"Se 4p": 36, "In 5s": 32, "Ga 4s": 15, "In 5p": 1, "the rest": 15}}, "ground_state": {"method": "r²SCAN+rVV10", "program": "our DFT code", "energy_above_hull_meV_per_atom": 81, "magnetic_order": "none"}, "notes_on_the_results": {"notes": ["Part of In 5p lies far down, among the s bands, which pull its lower mark down to −13.5 eV, and can pull its centre too, which comes out at −5.82 eV, so neither is given as a value.", "Part of Ga 4p lies far down, among the s bands, which pull its lower mark down to −12.8 eV, and can pull its centre too, which comes out at −5.40 eV, so neither is given as a value.", "The remaining notes are on the crystal's structure and ground state.", "The crystal lies 81 meV per atom above another structure of this formula, one from the Materials Project in space group P6_1.", "At its size, the gap in r²SCAN+rVV10 is typically 20 to 40% too narrow, by our tests, and can be under half the real one."]}, "run_times": {"this_property": ["Our DFT code, r²SCAN+rVV10 single point with density of states (10 atoms, 192 k-points, 1,350-point k-mesh for the density of states): 60 s on 16 vCPUs (Intel Xeon)."]}}